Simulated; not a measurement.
{"formula": "CdIn2Se4", "space_group": "I-42m", "property": "effective masses", "method": {"name": "r²SCAN+rVV10 without spin–orbit coupling or phonons, as the bare bands' conductivity masses, averaged over each edge's carriers at 300 K", "program": "The DFT code and BoltzTraP2 26.3.1", "known_error": "In our tests against HSE06 with spin–orbit coupling, r²SCAN's mean masses were 8% off for the electrons of 12 semiconductors and 13% off for the holes of nine, which were mostly too light."}, "notes": ["A carrier's mass is the harmonic mean over directions.", "The distance to the next band is the least at one k-point, among the states within 0.1 eV of the edge.", "Spin–orbit coupling on its heavy atoms can change the masses markedly.", "Spin–orbit coupling splits a degenerate valence top, and can make the holes' density-of-states mass lighter.", "The remaining notes are on the crystal's structure and ground state.", "The gap in r²SCAN+rVV10 is typically 20 to 30% too narrow, by our tests."], "structure": {"cell": {"a": 5.793, "c": 23.742}, "sites": [["Cd", "4e", 0, 0, 0.1259], ["In", "4c", 0, 0.5, 0], ["In", "4d", 0, 0.5, 0.25], ["Se", "8i", 0.222, 0.222, 0.317], ["Se", "8i", 0.2256, 0.2256, 0.5672]], "relaxed_in": "r²SCAN+rVV10", "starting_structure": "a calculated one from the Materials Cloud three-dimensional crystals database, as copied in the data set Massive Atomic Diversity"}, "values": {"electron_mass_mₑ": 0.15, "electron_masses_by_direction_mₑ": {"in the ab plane": 0.15, "along c": 0.16}, "electron_density_of_states_mass_mₑ": 0.14, "effective_density_of_conduction_states_at_300_K_per_cm3": 1.4e+18, "conduction_bottom_at": "Γ", "distance_to_the_next_conduction_band_eV": 1.65, "hole_mass_mₑ": 0.76, "hole_masses_by_direction_mₑ": {"in the ab plane": 0.67, "along c": 1.0}, "hole_density_of_states_mass_mₑ": 2.0, "effective_density_of_valence_states_at_300_K_per_cm3": 6.9e+19, "valence_top_at": "Γ", "distance_to_the_next_valence_band_eV": 0.0}, "measured": ["Measured on CdIn2Se4 (phase not stated): electron mass 0.15 m_e.", "Measured on CdIn2Se4 (α, P-42m): electron mass 0.15 m_e (300 K, thermoelectric power).", "Measured on CdIn2Se4 (phase not stated): electron mass 0.15 m_e (approximate, thermoelectric power)."], "ground_state": {"method": "r²SCAN+rVV10", "program": "dft", "energy_above_hull_meV_per_atom": 0, "magnetic_order": "none"}, "notes_on_the_results": {"notes": ["Two bands meet at the valence top, to within 5 meV."]}, "run_times": {"this_property": ["r²SCAN+rVV10 single point with band energies (14 atoms, 25 k-points, bands at 20 k-points): 35 s on 4 vCPUs (Intel Xeon).", "r²SCAN+rVV10 single point with band energies, 5 runs (14 atoms, 25 k-points): from 31 s (bands at 118 k-points) to 2.2 min (bands at 320 k-points) on 16 vCPUs (Intel Xeon), summing to 6.8 min.", "BoltzTraP2, band interpolation and Boltzmann transport (14 atoms, 5 bands, 607 irreducible k-points): 12 s on 4 vCPUs (AMD EPYC).", "Together these used 1.9 vCPU-hours."]}}